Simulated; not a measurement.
{"material": "amorphous SiO₂/largely crystalline HfO₂ with an oxide layer of 75% Cs and 25% Mg", "family": "dipole layers between amorphous silica and largely crystalline hafnia", "design": {"dopant": "Cs", "codopant": "Mg", "share": 25}, "added_cations_1e14_per_cm2": {"Cs": 5.44, "Mg": 1.81}, "method": "Learned potentials made this structure. NEP89 quenched the two films, and PET-MAD relaxed them, and then, with every mass set to 25 u, melted the middle of the stack at 5000 K, held it at 3200 K for 4.5 ps, cooled it to 1400 K in 9 ps and then to 100 K, and relaxed it. r²SCAN in our DFT code at 500 eV (PAW, Γ point, dipole correction) then relaxed it for up to 12 steps, towards 0.12 eV/Å. Atoms tagged 0 stayed where the potentials put them, and those tagged 2 moved as one body. The undoped stacks' and crystalline oxides' values were calculated beforehand in our DFT code, with the same PAW files. A threshold shift is the vacuum step of a blank, which is the same stack with a layer of HfO₂, less this stack's.", "check_against_measurements": {"summary": "This method missed its check against measured shifts twice. At first, against the stack with no layer, only three of La, Al, Y, Mg and Sc had the right sign, where four were asked. The blank was brought in after that, and Ti, Ta, Sr and three lanthanides were tried, the last with Y standing in for them in the melt. Differences between layers were then 0.32 V off (root mean square), where 0.25 was allowed and predicting no change gives 0.44. Against the blank, ten of the 11 shifts were too negative, and two of the three measured as positive weren't reproduced. The most negative shift was about twice the largest reported for it, and for the four new elements with negative measured shifts, differences were no better than predicting none. So the check supports a large change's direction, and not its size. Most measured doses are unknown, and two values are inferred from abstracts. The other elements, and the gap, thickness and energy, are unchecked.", "properties": {"threshold shift": {"bar": "missed, with differences between layers 0.32 V off, where 0.25 was allowed and predicting no change gives 0.44, and two of three measured positive shifts not reproduced", "least_change_taken_as_resolved": "0.75 V"}}}, "limits": "There is no silicon channel, gate metal or fixed charge, and the layer was put at the interface by hand. The potentials have no explicit long-range electrostatics. PET-MAD's energies favour large dipoles more than r²SCAN's do, so it probably exaggerates differences between layers. The slab's free faces can set its gap. The melt's height is fixed by an assumed volume for each oxide, which the added thickness mostly repeats.", "zero_of_the_shifts": "The blank only adds HfO₂ to HfO₂, which should shift nothing, yet its vacuum step lies 0.26 ± 0.05 V from that of the stack with no layer, for an unknown cause. So the zero of these shifts is unsure by about that much, and those from the blank were mostly more negative than the measured ones.", "cells": 122, "threshold_shift_V": {"mean": -1.752, "standard_error": 0.116}, "added_thickness_angstrom": {"mean": 3.334, "standard_error": 0.033}, "slab_gap_r2SCAN_plus_HSE06_opening_eV": {"mean": 4.074, "standard_error": 0.079}, "energy_per_cation_from_crystalline_oxide_eV": {"mean": -1.215, "standard_error": 0.032}, "single_cells_shifts_V": [-0.88, -0.56, -0.97, -1.52, -3.5, -1.56, -1.08, -2.56, -0.72, -1.97, -0.96, 0.29, -2.49, -1.62, -1.17, -2.43, -1.7, 0.06, -1.24, -0.31, -0.7, -2.66, -3.12, -1.45, -3.72, -3.09, -0.66, 0.4, -0.79, -1.45, -0.34, -5.04, -0.69, -3.08, -2.4, -0.56, -2.32, -1.93, -2.1, -0.59, -2.05, -2.79, -1.11, -0.36, -2.03, -0.01, -1.4, -2.87, -1.25, -0.34, -2.63, -2.06, -1.88, -1.99, -2.37, -1.06, -1.71, -0.76, -0.51, -0.24, -2.38, -0.79, -2.07, -2.71, -1.91, -2.02, -0.39, 0.42, -1.35, 0.29, -3.75, -0.25, -4.39, -1.46, -0.81, -2.75, 0.13, -0.69, -2.15, -4.04, -2.09, -4.39, -3.87, -2.4, -2.86, -1.82, -1.3, -2.16, -0.48, -2.89, -2.77, -1.12, -2.22, -1.14, -2.92, -1.83, -5.65, -4.91, -1.56, -3.28, -2.44, -1.34, -3.41, -4.07, -3.38, -1.53, -0.58, -1.75, 0.01, -0.88, -1.4, -2.97, -1.35, -1.77, -3.68, -0.81, 0.14, -2.43, -1.71, -2.17, 0.15, 0.98], "report": "Means over 122 cells, each ± its standard error. Of its oxygens, 55% also bind Si and 51% Hf. Its depths have a standard deviation of 1.9 Å.\nMg: effective coordination number 4.0, with Mg–O bonds of 1.99 Å. Of its oxygens, 40% also bind Si and 62% Hf. Its depths have a standard deviation of 2.6 Å.\nAgainst the stack with no layer, Si–O–Si bridges change by +1.3 ± 0.2 a cell, and oxygens on just one Si by −2.4 ± 0.3. Against the blank, whose HfO₂ itself opens about two bridges, they change by +3.4 ± 0.2 and −6.6 ± 0.3.\nCells with an O–O bond: 1.\nThickness added to the stack with no layer: +3.33 ± 0.03 Å. The melt was held 3.30 Å taller, by an assumed 45.5 Å³ for each added cation with its oxygen, so this thickness mostly repeats an input.\nGap of the whole slab: 4.07 ± 0.08 eV, against 5.09 in the blank. It is r²SCAN's mean of 3.09 eV, plus the 0.98 eV that HSE06 adds in 4 of the cells.\nIn r²SCAN the highest filled state lies 93% on O, with 22% in the two unmelted outer layers. In r²SCAN the lowest empty state lies 57% on O, 17% on Si, 15% on Hf, 10% on Cs, with 46% in the two unmelted outer layers. A state's shares are as our DFT code divides it among the atoms, and another division would give other shares.\nEnergy to take in a cation from Cs₂O (space group 166, relaxed in r²SCAN in VASP) and MgO (space group 225, relaxed in r²SCAN in VASP): −1.21 ± 0.03 eV. It includes what the fast quench leaves in the glass.\nr²SCAN's root mean square force on the melted atoms was 0.36 eV/Å before it relaxed them. The largest force left in a cell has a median of 0.11 eV/Å, and is at most 2.13.", "run_times": ["melt and quench of 2 cells with the learned potential PET-MAD, 64 runs (157 atoms): 2,923 to 5,324 s each on 4 vCPUs (AMD EPYC, Intel Xeon).", "r²SCAN relaxation in our DFT code, 126 runs (157 atoms): 111 to 1,093 s each on 16 vCPUs (AMD EPYC, Intel Xeon).", "HSE06 single point in our DFT code, 4 runs (157 atoms): 379 to 848 s each on 16 vCPUs (AMD EPYC, Intel Xeon)."]}